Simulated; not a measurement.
{"formula": "Sc4Ga3Sn", "space_group": "Imm2", "property": "orbital make-up of the electronic states", "method": {"name": "r²SCAN, with Löwdin's projections of the states", "program": "our DFT code", "known_error": "In our tests on 61 crystals, our DFT code and VASP agreed within 0.05 eV on a centre and 1 point on a share nine times in ten, but another choice of orbitals often changes a share by 10 to 60% of itself, and typically moves a centre by 0.1 eV, or by 0.3 for an early metal's d and 0.7 for a metal's p."}, "notes": ["Our DFT code projects the states on free atoms' orbitals, made orthogonal by Löwdin's method, and our own script averages over energy, so counts and shares are approximate.", "A shell's centre is the mean energy of the middle 80% of its filled states, over all its element's atoms, and its marks are the means around their 10% and 90% points. Its count includes its share of the bonds, so a formally empty shell has one too.", "Energies are from the Fermi level, and states are counted down to −17 eV. A shell may have gaps between its marks, so its centre is a mean and needn't be a level. Weight in a distant band can pull a mark far out, and the centre too.", "Densities of states are of both spins, and are converged to about 5%, except beside narrow peaks and in dips. Those at the Fermi level are averaged over about 0.1 eV, so beside a steep edge they take in its tail.", "The rest of the states lies in shells that aren't named, such as most elements' outer s, or in no orbital, as between the atoms. Most metals' empty p shells aren't projected on, so their neighbours' counts and shares take in part of that weight.", "The d shell of Sc is wide enough to take in part of the neighbours' states, so its weight in the filled states and at the Fermi level can be too high.", "These states are calculated without spin–orbit coupling, which would split Sn 5p."], "structure": {"cell": {"a": 4.021, "b": 4.037, "c": 20.592}, "sites": [["Sc", "2a", 0, 0, 0], ["Sc", "2a", 0, 0, 0.3907], ["Sc", "2b", 0, 0.5, 0.1451], ["Sc", "2b", 0, 0.5, 0.759], ["Ga", "2a", 0, 0, 0.5262], ["Ga", "2a", 0, 0, 0.8627], ["Ga", "2b", 0, 0.5, 0.2836], ["Sn", "2b", 0, 0.5, 0.6149]], "relaxed_in": "r²SCAN", "starting_structure": "a calculated one, made by putting other elements into a structure from the Materials Project or the Crystallography Open Database and relaxing it with the learned potential PET-OMat"}, "values": {"filled_shells": {"Sc 3d": {"electrons_per_atom": 1.8, "centre_eV": -1.47, "lower_mark_eV": -5.1, "upper_mark_eV": -0.2}, "Ga 4s": {"electrons_per_atom": 1.2, "centre_eV": -6.37, "lower_mark_eV": -8.8, "upper_mark_eV": -3.0}, "Ga 4p": {"electrons_per_atom": 2.6, "centre_eV": -2.22, "lower_mark_eV": -6.2, "upper_mark_eV": -0.6}, "Sn 5s": {"electrons_per_atom": 1.3, "centre_eV": -7.9, "lower_mark_eV": -9.6, "upper_mark_eV": -4.3}, "Sn 5p": {"electrons_per_atom": 3.1, "centre_eV": -2.73, "lower_mark_eV": -6.0, "upper_mark_eV": -1.0}}, "states_at_the_fermi_level_per_eV_per_atom": 0.76, "mean_states_per_eV_per_atom_in_ranges_from_the_fermi_level": {"−1.5 to 0 eV": 0.7, "−0.3 to 0 eV": 0.7, "0 to 0.3 eV": 0.75, "0 to 1.5 eV": 0.62}, "shares_at_the_fermi_level_percent": {"Sc 3d": 76, "Ga 4p": 15, "Sn 5p": 3, "Ga 4s": 1, "the rest": 4}, "states_at_the_fermi_level_per_eV_per_atom_of_its_element": {"Sc 3d": 1.16, "Ga 4s": 0.014, "Ga 4p": 0.31, "Sn 5s": 0.011, "Sn 5p": 0.2}}, "ground_state": {"method": "r²SCAN", "program": "our DFT code", "energy_above_hull_meV_per_atom": 28, "magnetic_order": "none"}, "notes_on_the_results": {"notes": ["Within 1.5 eV of the Fermi level the density of states, per eV and atom and averaged over about 0.1 eV, is highest (0.87) at −1.05 eV. Within 1.5 eV of the Fermi level it is lowest (0.46) at +1.35 eV."]}, "run_times": {"this_property": ["Our DFT code, r²SCAN single point with density of states (8 atoms, 9×9×9 k-mesh, 17×17×17 k-mesh for the density of states): 73 s on 16 vCPUs (AMD EPYC)."]}}